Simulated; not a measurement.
{"formula": "Ti5Nb2Pd", "space_group": "I4/mmm", "property": "altermagnetism and spin splitting", "method": {"name": "r²SCAN", "program": "dft", "known_error": "Its classing of a given order agreed with a second analysis for all 137 antiferromagnets in our tests, so it is as sure as the calculated order and structure."}, "notes": ["The remaining notes are on the crystal's structure and ground state.", "r²SCAN can give a metal moments that are too large, or that the real one lacks, and can choose the wrong order."], "caution": "The crystal's structure or ground state is in some doubt; see the notes after the results.", "values": {"is_altermagnet": false, "largest_spin_moment_within_a_sphere_μB": 0.94}, "structure": {"cell": {"a": 6.463, "c": 6.423}, "sites": [["Ti", "2a", 0, 0, 0], ["Ti", "8f", 0.25, 0.25, 0.25], ["Nb", "4c", 0, 0.5, 0], ["Pd", "2b", 0, 0, 0.5]], "relaxed_in": "r²SCAN", "starting_structure": "a calculated one from the Alexandria database"}, "ground_state": {"method": "r²SCAN", "program": "dft", "energy_above_hull_meV_per_atom": 70, "magnetic_order": "antiferromagnetic"}, "notes_on_the_results": {"notes": ["In the calculated order, spins are opposed in half of the Ti1–Ti1 pairs at 5.59 Å and in all at 6.42 Å. An element's sites are numbered as they come in the structure. The real crystal's pattern can be another.", "It isn't an altermagnet, since a translation takes one spin's atoms to the other's, which makes the two spins' bands the same at every k-point. None of the orders that were searched is one.", "The remaining notes are on the crystal's structure and ground state.", "In its magnetic order, a distortion shifts atoms by up to 0.01 Å, which is averaged out in the structure that is given."]}}